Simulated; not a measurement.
{"material": "In₀.₆₈₇₅Al₀.₂₅Ga₀.₀₆₂₅P/Si₀.₁₂₅Ge₀.₈₇₅ on Ge(110)", "family": "junctions between semiconductors of different families", "design": {"substrate": "Ge", "face": "110", "first": "In0.6875Al0.25Ga0.0625P", "second": "Si0.125Ge0.875"}, "junction": "In₀.₆₈₇₅Al₀.₂₅Ga₀.₀₆₂₅P/Si₀.₁₂₅Ge₀.₈₇₅ on Ge(110)", "substrate": "Ge", "face": "110", "method": "VASP. Each layer is strained to the substrate's lattice and relaxed in r²SCAN+rVV10. Its band edges are HSE06's, plus the shift that spin–orbit coupling gives the valence edge in r²SCAN. A superlattice of the two, relaxed in r²SCAN, lines them up. An alloy's conduction edge is the centre of its lowest unfolded valley. Its valence edge comes from the centre of its cell's three top levels, split again by the standard three-band formula, with its parents' calculated splitting under this strain and the cell's own strength of spin–orbit coupling.", "check_against_measurements": {"summary": "Against 14 measured junctions between families, the barrier for holes missed by 0.38 eV on average and by up to 0.75. Ten have germanium or its tin alloy as one side, six of them from one laboratory, and all ten steps came out too large in size. Only two join a III–V to a II–VI, and both came out about 0.2 eV too small. The other two, with silicon and copper chloride, came out 0.6 eV too small, and silicon-rich layers were left out of these rules after that was seen. Ten were measured on (001), where the offset depends on the interface's make-up, and all were calculated on (110). Barriers for electrons missed by 0.34 on average, their changes were no better than predicting none, and the gaps weren't scored.", "properties": {"barrier for holes": {"bar": "missed, with values 0.38 eV off on average against a bar of 0.34, though its error in a change is 0.17 where predicting no change has 0.49", "least_change_taken_as_resolved": "0.65 eV"}}, "failed": {"barrier for electrons": "an error in a change of 0.34 eV, against a bar of 0.17 and 0.33 for predicting no change"}}, "limits": "The atoms are at rest and the interfaces abrupt. Each layer is taken as coherent and uniform, whether or not it could be grown so. This method's gaps are mostly too small, by up to about 0.3 eV in cubic III–V compounds, 0.5 in cubic II–VI ones and 0.9 in ZnO, so it can close a narrow gap that is really open. Real interfaces between families mix and dope each other, which is left out. Against the centre of the top levels in cells of 256 atoms, in r²SCAN without spin–orbit coupling, an alloy's valence edge was mostly within 0.04 eV, but up to 0.12 too low in alloys of very unlike anions, whose highest, partly localised level lay up to 0.18 above it. The small cell also mixes the valleys, so the conduction edge can lie 0.3 eV above the cell's lowest level, and is then uncertain by about 0.1.", "definition": "A barrier is the step in energy that a carrier meets in passing from the first layer into the second, as the mean of the superlattice's two interfaces. For electrons it is the second layer's conduction edge less the first's, and for holes the first layer's valence edge less the second's.", "barriers_eV": {"HSE06": {"electrons": -0.324, "holes": -0.878}, "HSE06 with spin–orbit coupling": {"electrons": -0.324, "holes": -0.938}}, "alignment_as_calculated": "of type I, with both carriers in the second layer, though its smaller barrier is near enough to zero for the method's error to change the type", "first_layer": {"material": "In0.6875Al0.25Ga0.0625P", "cell": "one special quasirandom structure of 32 atoms", "unstrained_a_by_Vegards_law_A": 5.751, "mean_strain_in_plane_percent": -1.76, "strain_along_growth_axis_percent": 1.18, "mean_tensile_stress_in_plane_GPa": -2.5, "mean_bond_lengths_A": {"Al–P": 2.368, "Ga–P": 2.367, "In–P": 2.522}, "band_gap_eV": {"HSE06": 2.04, "HSE06 with spin–orbit coupling": 2.029}, "HSE06_valleys_above_conduction_edge_eV": {"X": [0.2, 0.2, 0.0], "Γ": [0.01], "Δ": [0.29, 0.29, 0.05], "L": [0.57, 0.58, 0.28, 0.27]}, "splitting_of_top_two_valence_bands_from_its_parents_under_this_strain_eV": 0.066, "small_cells_own_highest_level_above_the_valence_edge_eV": 0.046, "structure_before_relaxing": {"cell_A": [[7.99, 0.0, 0.0], [0.0, 11.3, 0.0], [0.0, 0.0, 8.22]], "symbols": ["In", "P", "Al", "P", "Al", "P", "In", "P", "In", "P", "In", "P", "Al", "P", "In", "P", "In", "P", "In", "P", "Ga", "P", "In", "P", "In", "P", "In", "P", "Al", "P", "In", "P"], "positions_A": [[0.0, 0.0, 1.028], [0.0, 1.412, 3.083], [1.998, 2.825, 3.083], [1.998, 4.238, 1.028], [0.0, 0.0, 5.138], [0.0, 1.412, 7.193], [1.998, 2.825, 7.193], [1.998, 4.238, 5.138], [0.0, 5.65, 1.028], [0.0, 7.062, 3.083], [1.998, 8.475, 3.083], [1.998, 9.888, 1.028], [0.0, 5.65, 5.138], [0.0, 7.062, 7.193], [1.998, 8.475, 7.193], [1.998, 9.888, 5.138], [3.995, 0.0, 1.028], [3.995, 1.412, 3.083], [5.993, 2.825, 3.083], [5.993, 4.238, 1.028], [3.995, 0.0, 5.138], [3.995, 1.412, 7.193], [5.993, 2.825, 7.193], [5.993, 4.238, 5.138], [3.995, 5.65, 1.028], [3.995, 7.062, 3.083], [5.993, 8.475, 3.083], [5.993, 9.888, 1.028], [3.995, 5.65, 5.138], [3.995, 7.062, 7.193], [5.993, 8.475, 7.193], [5.993, 9.888, 5.138]]}, "structure_after_relaxing": {"cell_A": [[7.99, 0.0, 0.0], [0.0, 11.3, 0.0], [0.0, 0.0, 8.229]], "symbols": ["In", "P", "Al", "P", "Al", "P", "In", "P", "In", "P", "In", "P", "Al", "P", "In", "P", "In", "P", "In", "P", "Ga", "P", "In", "P", "In", "P", "In", "P", "Al", "P", "In", "P"], "positions_A": [[0.015, 0.045, 1.052], [0.099, 1.423, 3.205], [1.998, 2.83, 3.155], [2.0, 4.074, 1.132], [0.014, 0.047, 5.13], [0.001, 1.335, 7.094], [1.996, 2.85, 7.129], [1.997, 4.31, 5.036], [0.025, 5.637, 1.045], [-0.001, 6.984, 3.198], [1.999, 8.493, 3.16], [1.998, 9.82, 1.029], [0.019, 5.64, 5.126], [0.012, 6.954, 7.089], [1.999, 8.488, 7.127], [1.997, 10.051, 5.144], [3.98, 0.045, 1.052], [3.9, 1.425, 3.205], [5.994, 2.838, 3.16], [5.993, 4.166, 1.025], [3.979, 0.045, 5.131], [3.993, 1.339, 7.094], [5.993, 2.843, 7.121], [5.993, 4.404, 5.139], [3.972, 5.637, 1.045], [3.995, 6.982, 3.198], [5.991, 8.498, 3.154], [5.992, 9.846, 1.031], [3.976, 5.638, 5.126], [3.984, 6.953, 7.089], [5.991, 8.487, 7.123], [5.991, 10.076, 5.128]]}}, "second_layer": {"material": "Si0.125Ge0.875", "cell": "one special quasirandom structure of 32 atoms", "unstrained_a_by_Vegards_law_A": 5.623, "mean_strain_in_plane_percent": 0.48, "strain_along_growth_axis_percent": -0.28, "mean_tensile_stress_in_plane_GPa": 0.9, "mean_bond_lengths_A": {"Ge–Ge": 2.45, "Si–Ge": 2.412, "Si–Si": 2.372}, "band_gap_eV": {"HSE06": 0.837, "HSE06 with spin–orbit coupling": 0.767}, "HSE06_valleys_above_conduction_edge_eV": {"L": [0.02, 0.0, 0.09, 0.09], "Δ": [0.16, 0.16, 0.18], "X": [0.32, 0.29, 0.28], "Γ": [0.31]}, "splitting_of_top_two_valence_bands_from_its_parents_under_this_strain_eV": 0.04, "small_cells_own_highest_level_above_the_valence_edge_eV": 0.006, "structure_before_relaxing": {"cell_A": [[7.99, 0.0, 0.0], [0.0, 11.3, 0.0], [0.0, 0.0, 7.929]], "symbols": ["Si", "Si", "Ge", "Ge", "Ge", "Ge", "Ge", "Si", "Ge", "Ge", "Ge", "Ge", "Ge", "Ge", "Ge", "Si", "Ge", "Ge", "Ge", "Ge", "Ge", "Ge", "Ge", "Ge", "Ge", "Ge", "Ge", "Ge", "Ge", "Ge", "Ge", "Ge"], "positions_A": [[0.0, 0.0, 0.991], [0.0, 1.412, 2.973], [1.998, 2.825, 2.973], [1.998, 4.238, 0.991], [0.0, 0.0, 4.956], [0.0, 1.412, 6.938], [1.998, 2.825, 6.938], [1.998, 4.238, 4.956], [0.0, 5.65, 0.991], [0.0, 7.062, 2.973], [1.998, 8.475, 2.973], [1.998, 9.888, 0.991], [0.0, 5.65, 4.956], [0.0, 7.062, 6.938], [1.998, 8.475, 6.938], [1.998, 9.888, 4.956], [3.995, 0.0, 0.991], [3.995, 1.412, 2.973], [5.993, 2.825, 2.973], [5.993, 4.238, 0.991], [3.995, 0.0, 4.956], [3.995, 1.412, 6.938], [5.993, 2.825, 6.938], [5.993, 4.238, 4.956], [3.995, 5.65, 0.991], [3.995, 7.062, 2.973], [5.993, 8.475, 2.973], [5.993, 9.888, 0.991], [3.995, 5.65, 4.956], [3.995, 7.062, 6.938], [5.993, 8.475, 6.938], [5.993, 9.888, 4.956]]}, "structure_after_relaxing": {"cell_A": [[7.99, 0.0, 0.0], [0.0, 11.3, 0.0], [0.0, 0.0, 7.93]], "symbols": ["Si", "Si", "Ge", "Ge", "Ge", "Ge", "Ge", "Si", "Ge", "Ge", "Ge", "Ge", "Ge", "Ge", "Ge", "Si", "Ge", "Ge", "Ge", "Ge", "Ge", "Ge", "Ge", "Ge", "Ge", "Ge", "Ge", "Ge", "Ge", "Ge", "Ge", "Ge"], "positions_A": [[0.005, 0.026, 1.017], [0.008, 1.393, 2.956], [1.965, 2.816, 2.996], [1.993, 4.234, 0.995], [0.028, -0.003, 4.929], [0.009, 1.393, 6.957], [1.991, 2.84, 6.915], [1.989, 4.227, 4.951], [0.005, 5.654, 0.991], [0.009, 7.066, 2.982], [1.994, 8.502, 2.997], [1.966, 9.92, 0.996], [0.028, 5.624, 4.956], [0.009, 7.066, 6.93], [1.989, 8.508, 6.917], [1.993, 9.896, 4.952], [3.99, 0.004, 0.992], [3.986, 1.416, 2.982], [6.024, 2.786, 2.974], [5.997, 4.233, 0.995], [3.967, -0.025, 4.956], [3.985, 1.416, 6.931], [5.997, 2.809, 6.938], [6.002, 4.227, 4.952], [3.99, 5.648, 0.995], [3.986, 7.071, 2.978], [5.997, 8.472, 2.975], [6.024, 9.919, 0.996], [3.968, 5.618, 4.952], [3.986, 7.072, 6.934], [6.002, 8.478, 6.939], [5.997, 9.896, 4.953]]}}, "superlattice_before_relaxing": {"cell_A": [[7.99, 0.0, 0.0], [0.0, 11.3, 0.0], [0.0, 0.0, 32.319]], "symbols": ["In", "P", "Al", "P", "Al", "P", "In", "P", "In", "P", "In", "P", "Al", "P", "In", "P", "In", "P", "In", "P", "Ga", "P", "In", "P", "In", "P", "In", "P", "Al", "P", "In", "P", "In", "P", "Al", "P", "Al", "P", "In", "P", "In", "P", "In", "P", "Al", "P", "In", "P", "In", "P", "In", "P", "Ga", "P", "In", "P", "In", "P", "In", "P", "Al", "P", "In", "P", "Si", "Si", "Ge", "Ge", "Ge", "Ge", "Ge", "Si", "Ge", "Ge", "Ge", "Ge", "Ge", "Ge", "Ge", "Si", "Ge", "Ge", "Ge", "Ge", "Ge", "Ge", "Ge", "Ge", "Ge", "Ge", "Ge", "Ge", "Ge", "Ge", "Ge", "Ge", "Si", "Si", "Ge", "Ge", "Ge", "Ge", "Ge", "Si", "Ge", "Ge", "Ge", "Ge", "Ge", "Ge", "Ge", "Si", "Ge", "Ge", "Ge", "Ge", "Ge", "Ge", "Ge", "Ge", "Ge", "Ge", "Ge", "Ge", "Ge", "Ge", "Ge", "Ge"], "positions_A": [[0.015, 0.045, 1.052], [0.099, 1.423, 3.205], [1.998, 2.83, 3.155], [2.0, 4.074, 1.132], [0.014, 0.047, 5.13], [0.001, 1.335, 7.094], [1.996, 2.85, 7.129], [1.997, 4.31, 5.036], [0.025, 5.637, 1.045], [7.99, 6.984, 3.198], [1.999, 8.493, 3.16], [1.998, 9.82, 1.029], [0.019, 5.64, 5.126], [0.012, 6.954, 7.089], [1.999, 8.488, 7.127], [1.997, 10.051, 5.144], [3.98, 0.045, 1.052], [3.9, 1.425, 3.205], [5.994, 2.838, 3.16], [5.993, 4.166, 1.025], [3.979, 0.045, 5.131], [3.993, 1.339, 7.094], [5.993, 2.843, 7.121], [5.993, 4.404, 5.139], [3.972, 5.637, 1.045], [3.995, 6.982, 3.198], [5.991, 8.498, 3.154], [5.992, 9.846, 1.031], [3.976, 5.638, 5.126], [3.984, 6.953, 7.089], [5.991, 8.487, 7.123], [5.991, 10.076, 5.128], [0.015, 0.045, 9.281], [0.099, 1.423, 11.434], [1.998, 2.83, 11.385], [2.0, 4.074, 9.361], [0.014, 0.047, 13.359], [0.001, 1.335, 15.323], [1.996, 2.85, 15.358], [1.997, 4.31, 13.265], [0.025, 5.637, 9.274], [7.99, 6.984, 11.428], [1.999, 8.493, 11.389], [1.998, 9.82, 9.258], [0.019, 5.64, 13.356], [0.012, 6.954, 15.318], [1.999, 8.488, 15.356], [1.997, 10.051, 13.373], [3.98, 0.045, 9.281], [3.9, 1.425, 11.434], [5.994, 2.838, 11.389], [5.993, 4.166, 9.255], [3.979, 0.045, 13.361], [3.993, 1.339, 15.323], [5.993, 2.843, 15.351], [5.993, 4.404, 13.369], [3.972, 5.637, 9.274], [3.995, 6.982, 11.427], [5.991, 8.498, 11.383], [5.992, 9.846, 9.261], [3.976, 5.638, 13.356], [3.984, 6.953, 15.318], [5.991, 8.487, 15.352], [5.991, 10.076, 13.357], [0.005, 0.026, 17.476], [0.008, 1.393, 19.415], [1.965, 2.816, 19.455], [1.993, 4.234, 17.454], [0.028, 11.297, 21.388], [0.009, 1.393, 23.416], [1.991, 2.84, 23.374], [1.989, 4.227, 21.41], [0.005, 5.654, 17.45], [0.009, 7.066, 19.441], [1.994, 8.502, 19.456], [1.966, 9.92, 17.455], [0.028, 5.624, 21.415], [0.009, 7.066, 23.389], [1.989, 8.508, 23.375], [1.993, 9.896, 21.411], [3.99, 0.004, 17.451], [3.986, 1.416, 19.44], [6.024, 2.786, 19.433], [5.997, 4.233, 17.454], [3.967, 11.275, 21.415], [3.985, 1.416, 23.39], [5.997, 2.809, 23.396], [6.002, 4.227, 21.41], [3.99, 5.648, 17.454], [3.986, 7.071, 19.437], [5.997, 8.472, 19.434], [6.024, 9.919, 17.455], [3.968, 5.618, 21.41], [3.986, 7.072, 23.393], [6.002, 8.478, 23.398], [5.997, 9.896, 21.412], [0.005, 0.026, 25.406], [0.008, 1.393, 27.345], [1.965, 2.816, 27.385], [1.993, 4.234, 25.384], [0.028, 11.297, 29.318], [0.009, 1.393, 31.346], [1.991, 2.84, 31.304], [1.989, 4.227, 29.34], [0.005, 5.654, 25.38], [0.009, 7.066, 27.371], [1.994, 8.502, 27.386], [1.966, 9.92, 25.385], [0.028, 5.624, 29.345], [0.009, 7.066, 31.319], [1.989, 8.508, 31.305], [1.993, 9.896, 29.341], [3.99, 0.004, 25.381], [3.986, 1.416, 27.37], [6.024, 2.786, 27.363], [5.997, 4.233, 25.384], [3.967, 11.275, 29.344], [3.985, 1.416, 31.32], [5.997, 2.809, 31.326], [6.002, 4.227, 29.34], [3.99, 5.648, 25.384], [3.986, 7.071, 27.367], [5.997, 8.472, 27.364], [6.024, 9.919, 25.385], [3.968, 5.618, 29.34], [3.986, 7.072, 31.323], [6.002, 8.478, 31.328], [5.997, 9.896, 29.342]]}, "superlattice_after_relaxing": {"cell_A": [[7.99, 0.0, 0.0], [0.0, 11.3, 0.0], [0.0, 0.0, 32.319]], "symbols": ["In", "P", "Al", "P", "Al", "P", "In", "P", "In", "P", "In", "P", "Al", "P", "In", "P", "In", "P", "In", "P", "Ga", "P", "In", "P", "In", "P", "In", "P", "Al", "P", "In", "P", "In", "P", "Al", "P", "Al", "P", "In", "P", "In", "P", "In", "P", "Al", "P", "In", "P", "In", "P", "In", "P", "Ga", "P", "In", "P", "In", "P", "In", "P", "Al", "P", "In", "P", "Si", "Si", "Ge", "Ge", "Ge", "Ge", "Ge", "Si", "Ge", "Ge", "Ge", "Ge", "Ge", "Ge", "Ge", "Si", "Ge", "Ge", "Ge", "Ge", "Ge", "Ge", "Ge", "Ge", "Ge", "Ge", "Ge", "Ge", "Ge", "Ge", "Ge", "Ge", "Si", "Si", "Ge", "Ge", "Ge", "Ge", "Ge", "Si", "Ge", "Ge", "Ge", "Ge", "Ge", "Ge", "Ge", "Si", "Ge", "Ge", "Ge", "Ge", "Ge", "Ge", "Ge", "Ge", "Ge", "Ge", "Ge", "Ge", "Ge", "Ge", "Ge", "Ge"], "positions_A": [[0.019, -0.019, 1.054], [0.097, 1.281, 3.251], [1.997, 2.677, 3.152], [2.0, 3.963, 1.118], [0.014, -0.097, 5.166], [0.003, 1.185, 7.132], [1.995, 2.707, 7.127], [1.997, 4.168, 5.03], [0.035, 5.568, 1.072], [7.987, 6.843, 3.26], [1.999, 8.343, 3.126], [1.999, 9.718, 0.986], [0.017, 5.494, 5.169], [0.012, 6.807, 7.127], [1.998, 8.346, 7.12], [1.997, 9.903, 5.124], [3.977, -0.017, 1.071], [3.901, 1.283, 3.259], [5.993, 2.696, 3.127], [5.993, 4.065, 0.981], [3.979, -0.096, 5.17], [3.992, 1.194, 7.129], [5.995, 2.698, 7.119], [5.994, 4.253, 5.127], [3.963, 5.571, 1.061], [3.998, 6.838, 3.255], [5.99, 8.354, 3.139], [5.991, 9.747, 1.016], [3.978, 5.493, 5.169], [3.983, 6.806, 7.128], [5.992, 8.342, 7.12], [5.992, 9.931, 5.123], [0.015, -0.099, 9.326], [0.1, 1.28, 11.488], [1.997, 2.685, 11.378], [1.999, 3.927, 9.359], [0.017, -0.109, 13.414], [0.001, 1.184, 15.424], [1.993, 2.762, 15.375], [1.997, 4.156, 13.242], [0.024, 5.493, 9.31], [7.989, 6.84, 11.466], [1.999, 8.348, 11.391], [1.997, 9.672, 9.259], [0.017, 5.477, 13.382], [0.005, 6.843, 15.333], [1.991, 8.415, 15.431], [1.997, 9.898, 13.376], [3.979, -0.1, 9.312], [3.897, 1.283, 11.463], [5.993, 2.691, 11.386], [5.994, 4.02, 9.256], [3.978, -0.104, 13.387], [3.994, 1.217, 15.358], [5.996, 2.757, 15.422], [5.994, 4.24, 13.372], [3.973, 5.493, 9.313], [3.997, 6.837, 11.472], [5.992, 8.353, 11.377], [5.992, 9.701, 9.258], [3.979, 5.482, 13.396], [3.99, 6.854, 15.352], [6.0, 8.423, 15.386], [5.993, 9.937, 13.338], [0.002, 0.116, 17.441], [0.008, 1.54, 19.356], [1.962, 2.96, 19.461], [1.992, 4.33, 17.445], [0.027, 11.437, 21.338], [0.009, 1.535, 23.373], [1.992, 2.984, 23.378], [1.989, 4.365, 21.411], [0.003, 5.738, 17.414], [0.011, 7.22, 19.379], [1.993, 8.653, 19.481], [1.953, 10.019, 17.475], [0.029, 5.763, 21.361], [0.011, 7.206, 23.348], [1.988, 8.653, 23.379], [1.992, 10.04, 21.423], [3.993, 0.072, 17.415], [3.986, 1.567, 19.372], [6.027, 2.929, 19.452], [5.998, 4.334, 17.473], [3.967, 11.417, 21.361], [3.986, 1.559, 23.348], [5.999, 2.953, 23.4], [6.0, 4.368, 21.418], [3.992, 5.729, 17.426], [3.983, 7.226, 19.377], [5.996, 8.618, 19.445], [6.037, 10.012, 17.455], [3.966, 5.757, 21.358], [3.984, 7.212, 23.351], [6.001, 8.62, 23.401], [5.997, 10.037, 21.417], [0.006, 0.174, 25.366], [0.008, 1.537, 27.303], [1.965, 2.957, 27.414], [1.994, 4.374, 25.398], [0.026, 11.444, 29.264], [0.011, 1.522, 31.277], [1.997, 2.935, 31.306], [1.991, 4.395, 29.372], [0.006, 5.797, 25.348], [0.009, 7.21, 27.341], [1.992, 8.647, 27.389], [1.965, 10.066, 25.386], [0.028, 5.783, 29.321], [0.022, 7.163, 31.328], [1.995, 8.592, 31.254], [1.993, 10.056, 29.339], [3.99, 0.15, 25.346], [3.989, 1.558, 27.341], [6.026, 2.931, 27.37], [5.997, 4.377, 25.387], [3.97, 11.422, 29.314], [3.983, 1.525, 31.302], [5.993, 2.901, 31.276], [6.0, 4.393, 29.341], [3.989, 5.792, 25.349], [3.985, 7.219, 27.33], [5.997, 8.617, 27.375], [6.026, 10.065, 25.39], [3.968, 5.774, 29.3], [3.974, 7.162, 31.31], [5.995, 8.548, 31.316], [5.999, 10.043, 29.366]]}, "run_times": ["r²SCAN+rVV10 relaxation of a strained layer in VASP, 2 runs (32 atoms): 1,924 to 2,198 s each on 16 vCPUs (AMD EPYC, Intel Xeon).", "r²SCAN and HSE06 levels of a strained layer in VASP, 2 runs (32 atoms): 1,406 to 4,660 s each on 16 vCPUs (AMD EPYC).", "r²SCAN levels of a strained layer, without and with spin–orbit coupling, in VASP, 2 runs (32 atoms): 855 to 1,088 s each on 16 vCPUs (AMD EPYC).", "r²SCAN relaxation of the superlattice in VASP (128 atoms): 2,058 s on 60 vCPUs (AMD EPYC)."]}